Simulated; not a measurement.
{"formula": "Ba2LaAg5S6", "space_group": "C2/m", "property": "spin–orbit splittings at the band edges", "method": {"name": "r²SCAN with spin–orbit coupling", "program": "dft", "known_error": "In our tests on 11 semiconductors with no atom heavier than tellurium, r²SCAN's split-off energies were typically 5% under the measured ones (in Carrier and Wei, arXiv:cond-mat/0403409), while its gaps are usually too narrow, and its spin splittings have had only one test against measurement (Sakano et al., arXiv:1205.3005)."}, "notes": ["The bands, and so the gap, were made self-consistent with spin–orbit coupling, with no atom moved.", "The crystal has an inversion, which with time reversal keeps every level twofold, so no band's spins are split.", "Coordinates of k are in the reciprocal axes of the conventional cell.", "The remaining notes are on the crystal's structure and ground state.", "r²SCAN puts Cu's and Ag's filled d levels too high, so such a compound's gap is typically 0.6 to 1.1 eV too narrow, and can close."], "values": {"r²SCAN_gap_without_the_coupling_eV": 1.7, "r²SCAN_gap_with_the_coupling_eV": 1.69, "valence_top_at": "Γ", "conduction_bottom_at": "zone-boundary point k = (1, 0, −0.5)", "valence_spin_splitting_meV": 0, "valence_spin_splitting_coefficient_α_eV_Å": 0, "conduction_spin_splitting_meV": 0, "conduction_spin_splitting_coefficient_α_eV_Å": 0}, "structure": {"cell": {"a": 14.029, "b": 4.266, "c": 11.261, "beta": 94.73}, "sites": [["Ag", "2a", 0, 0, 0], ["Ag", "4i", 0.0196, 0, 0.2533], ["Ag", "4i", 0.3562, 0, 0.0358], ["Ba", "4i", 0.2509, 0, 0.709], ["La", "2d", 0, 0.5, 0.5], ["S", "4i", 0.1322, 0, 0.4477], ["S", "4i", 0.1581, 0, 0.0996], ["S", "4i", 0.4141, 0, 0.2574]], "relaxed_in": "r²SCAN", "starting_structure": "a measured one from the Crystallography Open Database"}, "ground_state": {"method": "r²SCAN", "program": "dft", "energy_above_hull_meV_per_atom": 0, "magnetic_order": "none"}, "notes_on_the_results": {"notes": ["Without the coupling, neither edge is a threefold level that lies clear of the other bands, so no split-off energy is given."]}, "run_times": {"this_property": ["r²SCAN+SOC single point with band energies (14 atoms, 36 k-points, with a search for the band edges): 3.9 min on 16 vCPUs (AMD EPYC)."]}}